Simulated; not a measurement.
{"formula": "Tl2GeO3", "space_group": "Cmc2_1", "property": "one free layer's structure and bands, and the energy to peel it off the crystal", "method": {"name": "r²SCAN+rVV10, with HSE06 for the gap that is marked so", "program": "dft", "known_error": "In our tests its exfoliation energies lay within the wide scatter of measurements for three crystals and 35% under the one measurement for a fourth, the gaps of 11 monolayers were on average a fifth narrower than tunnelling spectra give on a substrate (which itself narrows them), and the ionisation energies of three dichalcogenides were within 0.15 eV of the usual values on a substrate, so that with the narrow gaps their affinities came out 0.4 to 0.6 eV too large, while wide-gap BN's ionisation energy was 1.5 eV too small. Those tests were all without HSE06."}, "notes": ["The layer's other figures leave out spin–orbit coupling.", "The layer was relaxed with about 14 Å of vacuum between its images, keeping its symmetry, and wasn't tested for distortions or unstable vibrations. Its cell is converged to about 0.3% by its stress, with any steps made between relaxations in fixed cells.", "The space group and the ground state are the bulk crystal's, as are the sizes of the errors in the later notes, though their warnings about the method hold for the layer too.", "The remaining notes are on the crystal's structure and ground state.", "The gap in r²SCAN+rVV10 is typically 20 to 30% too narrow, by our tests.", "With spin–orbit coupling a gap in r²SCAN+rVV10 is usually too narrow, so it needn't be nearer the real one than the gap without."], "caution": "Some of these results are doubtful; see the notes after them.", "structure": {"free_layer": {"layer_group_in_its_standard_setting": "pb2_1m", "cell": {"a": 4.924, "b": 5.474, "gamma": 90.0}, "columns": ["element", "x", "y", "height_Å"], "atoms": [["Tl", 0.0171, 0.231, -2.56], ["Tl", 0.5171, 0.769, -2.56], ["Tl", 0.0171, 0.231, 2.56], ["Tl", 0.5171, 0.769, 2.56], ["Ge", 0.0514, 0.6871, 0.0], ["Ge", 0.5514, 0.3129, 0.0], ["O", 0.4795, 0.1858, -1.531], ["O", 0.9795, 0.8142, -1.531], ["O", 0.413, 0.6208, 0.0], ["O", 0.9131, 0.3792, 0.0], ["O", 0.4795, 0.1858, 1.531], ["O", 0.9795, 0.8142, 1.531]], "relaxed_in": "r²SCAN+rVV10"}, "bulk_crystal": {"cell": {"a": 15.746, "b": 5.45, "c": 4.971}, "sites": [["Tl", "8b", 0.1617, 0.2326, 0], ["Ge", "4a", 0, 0.3117, 0.4709], ["O", "4a", 0, 0.3814, 0.1136], ["O", "8b", 0.0971, 0.1826, 0.542]], "relaxed_in": "r²SCAN+rVV10", "starting_structure": "a calculated one from the Alexandria database"}}, "values": {"exfoliation_energy_meV_per_Å2": 24.5, "exfoliation_energy_meV_per_atom": 55, "layer_band_gap_eV": 3.14, "layer_gap_is_direct": true, "layer_valence_top_at": "Γ", "layer_conduction_bottom_at": "Γ", "layer_band_gap_hse06_eV": 3.61, "layer_band_gap_with_spin_orbit_eV": 3.05, "layer_ionisation_energy_eV": 5.51, "layer_electron_affinity_eV": 2.38, "layer_magnetic_order": "none", "layer_thickness_between_outermost_nuclei_Å": 5.12, "layer_strain_when_freed_percent": {"least": -1.0, "greatest": 0.4}, "layer_spacing_in_the_crystal_Å": 7.87, "shortest_contact_between_layers_Å": 3.73}, "ground_state": {"method": "r²SCAN+rVV10", "program": "dft", "energy_above_hull_meV_per_atom": 5, "magnetic_order": "none"}, "notes_on_the_results": {"notes": ["Where the edges lie is less sure than the gap, since other valleys may come close.", "In HSE06, by the DFT code, at the same positions and without spin–orbit coupling, the layer's gap is 3.61 eV, direct or nearly so. The crystal's gap in HSE06 is 3.28 eV.", "In the DFT code's r²SCAN+rVV10, the layer's gap is 3.05 eV with spin–orbit coupling and 3.14 eV without.", "The shortest contact between the crystal's layers is Tl–Tl, which may be partly a chemical bond, unlike those in the van der Waals crystals of our tests."]}, "run_times": {"this_property": ["r²SCAN+rVV10 single point, 8 runs (12 atoms): from 7 s (12 k-points, cell with vacuum) to 13 s (100 k-points) on 4 vCPUs (AMD EPYC), summing to 83 s.", "r²SCAN+rVV10 relaxation in a fixed cell, 4 runs (12 atoms, 25 k-points, cell with vacuum): from 6 s to 9 s (both of those: 5 steps) on 16 vCPUs, summing to 29 s.", "r²SCAN+rVV10 single point with band energies, 2 runs (12 atoms, bands at 42 k-points): 9 s (25 k-points, cell with vacuum) and 9 s (18 k-points) on 16 vCPUs (AMD EPYC).", "r²SCAN+rVV10 single point with band energies, 2 runs (12 atoms): 13 s (18 k-points, bands at 12 k-points) and 14 s (25 k-points, bands at 16 k-points, cell with vacuum) on 4 vCPUs (AMD EPYC).", "HSE06 single point with band energies, 2 runs (12 atoms, bands at 3 k-points): 14 s (12 k-points, cell with vacuum) and 20 s (60 k-points) on 16 vCPUs (AMD EPYC).", "r²SCAN+rVV10+SOC single point with band energies (12 atoms, 12 k-points, bands at 11 k-points, cell with vacuum): 11 s on 16 vCPUs (AMD EPYC).", "Together these used 32 vCPU-minutes."]}}